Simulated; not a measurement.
{"property": "XPS core-level shifts at a defect", "host": "tetragonal SrTiO₃", "formula": "SrTiO3", "space_group": "I4/mcm", "defect": "Ag on a site of Ti", "symbol": "Ag_Ti(-3)", "charge": -3, "series": ["Core-level shifts of the host's atoms around a guest on a site of Ti in tetragonal SrTiO₃"], "method": "Every value is calculated by DFT, and not measured, in the plane-wave PAW program VASP 6.6.1. The cell has 130 sites, on a lattice from r²SCAN in our DFT code, with one mean-value k-point, a cutoff of 410 eV and the PAW files Ag, O, Sr_sv and Ti_sv. The start is the lowest state of this charge in an earlier search of many sites, shapes and spins, in r²SCAN and HSE06. Its relaxation is in the meta-GGA r²SCAN, as a closed shell. That state's bonds, charges and core levels are used to choose at most three atoms, within 5.5 Å of the defect. On that structure, r²SCAN, the screened hybrid HSE06 and the GGA PBEsol give each one's binding energy as the difference of two total energies (ΔSCF), without and with a whole core hole. Its electron leaves the cell, the valence electrons relax, and the atoms and the other core electrons are held. The hole has no spin, and there is no spin–orbit coupling. Such an energy holds a constant of the PAW file, so only its shift is given, from a reference in the same supercell. Our own code aligns each cell with the perfect one by its far atoms' core levels, and takes out the potential of a charged defect's images, as Kumagai and Oba's point charges (Phys. Rev. B 89, 195205) in the crystal's calculated static permittivity. Bader charges are from critic2, with the smooth valence density summed in the whole density's basins, so they can differ from all-electron ones. The warm-ups start from neutral atoms' density, which in a charged cell draws a harmless warning from VASP's mixer (BRMIX).", "definitions": "A positive shift is to a higher binding energy. It's that between two peaks of one sample, with one Fermi level, in the limit of few defects. A defect that moves the Fermi level also moves all the peaks together, which isn't counted. A charged defect's own potential is counted, with no screening by free carriers or by a nearby defect of the other sign. The initial-state part is from the Kohn–Sham core level in the ground state, and the screening part is the rest, which is negative where the electrons screen the hole better than at the reference. The final state is the one that an SCF with a closed shell reached, and there are no satellites, widths or intensities. Few atoms lie beside a dilute defect, so a shift doesn't show that its peak could be seen. A small v is a vacancy.", "lab_check": "This method missed its lab check, whose mark was a mean miss of 25%. On 36 shifts of a host's atom with one or two known bonds changed, r²SCAN's mean miss was 0.63 eV, or 56% of the measured shifts' mean size (59% in HSE06 and 52% in PBEsol). Of the 34 that were measured at 0.3 eV or more, it gave 33 the right sign and 1 almost no shift, but it gave the smaller shift of Si–H in silicon the wrong sign. All are lines of O, C, Si, Ge or As, so no metal's line was checked, and none was measured at a lone defect in a bulk crystal. They are of the same bond at a surface, at an interface or in a film, where its strain, screening and charge differ. Our shift was too large in 13 of the 14 where our defect was charged (mostly O–H), and too small in 15 of the 22 where it was neutral. On 6 shifts between two forms of a guest, mostly in heavily doped or implanted samples, r²SCAN's mean miss was 2.55 eV (89%), with every sign right. Most of that miss is from two shifts in SiO₂ between forms of opposite charge, which it made about 2.5 times too large.", "known_error": "In our tests in r²SCAN, a cell about twice as large moved 35 shifts at 16 charged defects by a mean 0.02 eV (1.5% of their mean size) and at most 0.08, and 12 shifts at 6 neutral ones by a mean 0.04 eV (6%) and at most 0.15, at a deep defect in silicon. A cutoff of 600 eV with harder PAW files for the light elements moved 20 shifts by a mean 0.01 eV (0.7%). Like atoms' core levels in the perfect cells differ by up to 0.04 eV, and mostly by under 0.01, so a shift of under 0.1 eV means little. Searching 47 defects again, with three times the random moves, found a state that was over 0.1 eV lower at 5 of their 154 stable charges (3%), all in oxides.", "notes": ["Ag's own line isn't given, as this defect is the reference for Ag's other forms in this crystal."], "lines": [{"line": "O 1s", "atom": "O6", "which": "the O whose bonds the defect changes most, or one of several such, which is on or near a site of its own, 2.2 Å from the nearest part of the defect", "neighbours_in_r²SCAN": "1 Ti at 1.78 Å, 1 Ag at 2.22 Å and 4 Sr at 2.49 to 3.09 Å", "Bader_charge_in_r²SCAN_e": -1.23, "against": "the line of O on the same kind of site in the perfect crystal", "shift_eV": {"r²SCAN": -0.27, "HSE06": -0.37, "PBEsol": -0.19}, "shift_from_the_mean_line_of_all_its_sites_eV": {"r²SCAN": -0.28, "HSE06": -0.37, "PBEsol": -0.2}, "agreement_between_methods": "The three methods agree on the sign. They span 0.18 eV, or 65% of their mean size.", "parts_in_r²SCAN_eV": {"initial_state": -0.24, "screening": -0.03}, "alignment_and_images_included_in_r²SCAN_eV": 0.02, "reference_sites_in_r²SCAN": [{"is_this_atom's": true, "share": 0.67, "neighbours": "2 Ti at 1.96 Å and 4 Sr at 2.67 to 2.85 Å", "Bader_charge_e": -1.31, "shift_from_the_mean_eV": 0.0}, {"share": 0.33, "neighbours": "2 Ti at 1.96 Å and 4 Sr at 2.76 Å", "Bader_charge_e": -1.31, "shift_from_the_mean_eV": 0.01}]}, {"line": "Sr 3d", "atom": "Sr8", "which": "the Sr whose bonds the defect changes most, or one of several such, which is on or near a site of its own, 3.3 Å from the nearest part of the defect", "neighbours_in_r²SCAN": "12 O at 2.55 to 3.04 Å", "Bader_charge_in_r²SCAN_e": 1.61, "against": "the line of Sr in the perfect crystal", "shift_eV": {"r²SCAN": 0.13, "HSE06": 0.11, "PBEsol": 0.14}, "agreement_between_methods": "The three methods agree on the sign. They span 0.03 eV, or 24% of their mean size.", "parts_in_r²SCAN_eV": {"initial_state": 0.15, "screening": -0.02}, "alignment_and_images_included_in_r²SCAN_eV": 0.02, "reference_sites_in_r²SCAN": [{"neighbours": "12 O at 2.67 to 2.85 Å", "Bader_charge_e": 1.63}]}, {"line": "Ti 2p", "atom": "Ti18", "which": "of the Ti at and around the defect, the one with the largest initial-state shift, which is on or near a site of its own, 3.9 Å from the nearest part of the defect", "neighbours_in_r²SCAN": "6 O at 1.78 to 2.05 Å", "Bader_charge_in_r²SCAN_e": 2.24, "against": "the line of Ti in the perfect crystal", "note": "With the hole the lowest empty level lies only 0.04 eV in r²SCAN and 0.04 eV in PBEsol above the highest filled one, at this k-point. So some charge may have fallen towards that hole, or another final state may lie close by, and this shift is less sure.", "shift_eV": {"r²SCAN": -0.75, "HSE06": -0.81, "PBEsol": -0.65}, "agreement_between_methods": "The three methods agree on the sign. They span 0.16 eV, or 22% of their mean size.", "parts_in_r²SCAN_eV": {"initial_state": -0.61, "screening": -0.14}, "alignment_and_images_included_in_r²SCAN_eV": 0.02, "reference_sites_in_r²SCAN": [{"neighbours": "6 O at 1.96 Å", "Bader_charge_e": 2.29}]}], "structure_in_r²SCAN": {"shape": "One Ag lies on a 6-fold site of Ti, with 6 O at 2.20 to 2.22 Å.", "largest_force_eV_per_Å": 0.02, "triplet_above_the_closed_shell_at_this_structure_and_k_point_eV": 1.5, "nearest_and_most_shifted_atoms": {"columns": "atom, x, y and z (Å from the defect's middle), Bader charge (e), and initial-state shift (eV; O 1s, Sr 3d and Ti 2p) from its own site in the perfect crystal, or for one of the defect's own atoms from its reference", "rows": ["Ag1 0.000 0.000 0.000 +0.76 –", "O2 1.262 -1.799 0.095 -1.23 -0.24", "O3 0.271 0.257 -2.168 -1.23 -0.23", "O4 -1.757 -1.319 -0.231 -1.22 -0.20", "O5 1.697 1.376 0.329 -1.22 -0.19", "O6 -1.286 1.807 -0.050 -1.23 -0.24", "O7 -0.287 -0.221 2.193 -1.23 -0.24", "Sr8 -0.009 -2.738 -1.909 +1.61 +0.15", "Sr9 -0.006 2.741 1.931 +1.61 +0.10", "Sr10 2.752 0.018 -1.952 +1.61 +0.07", "Sr11 -2.768 -0.013 1.963 +1.61 +0.05", "Sr12 -0.018 2.765 -1.971 +1.61 -0.05", "Sr13 -0.008 -2.752 1.996 +1.61 -0.05", "Sr14 2.760 -0.040 2.002 +1.61 +0.01", "Sr15 -2.782 0.052 -1.972 +1.61 +0.01", "Ti16 2.767 -2.749 0.000 +2.24 -0.60", "Ti17 2.761 2.759 0.000 +2.25 -0.57", "Ti18 -0.019 -0.013 -3.906 +2.24 -0.61", "Ti19 -2.780 -2.751 0.008 +2.25 -0.55", "Ti20 -2.786 2.760 0.023 +2.24 -0.60", "Ti21 0.002 0.022 3.931 +2.24 -0.61"]}, "primitive_cell_Å": ["-5.5178 0.0000 0.0000", "0.0000 -5.5178 0.0000", "2.7589 2.7589 3.9129"], "supercell_matrix": [[-2, 1, 0], [-1, -1, 1], [2, 1, 3]], "nearest_image_Å": 12.3}, "run_times": ["r²SCAN relaxation in VASP, with core levels and a triplet's single point (130 atoms): 1,033 s on 16 vCPUs (AMD EPYC).", "r²SCAN relaxation of the perfect cell in VASP, with core levels and Bader charges (130 atoms): 259 s on 16 vCPUs (AMD EPYC).", "r²SCAN single point in VASP, and its Bader charges in critic2, 2 runs (130 atoms): 336 to 403 s each on 16 vCPUs (AMD EPYC).", "r²SCAN single points without a core hole and with each, in VASP, from a semilocal warm-up, 4 runs (130 atoms): 279 to 1,874 s each on 16 vCPUs (AMD EPYC).", "HSE06 single point without a core hole, in VASP, from a semilocal warm-up, 2 runs (130 atoms): 1,361 to 1,534 s each on 16 vCPUs (AMD EPYC, Intel Xeon).", "HSE06 single point with a core hole, in VASP, from a semilocal warm-up, 7 runs (130 atoms): 908 to 7,123 s each on 16 vCPUs (AMD EPYC, Intel Xeon).", "PBEsol single points without a core hole and with each, in VASP, from a semilocal warm-up, 4 runs (130 atoms): 173 to 1,368 s each on 16 vCPUs (AMD EPYC).", "PBEsol single point without a core hole, in VASP, from a semilocal warm-up (130 atoms): 203 s on 16 vCPUs (AMD EPYC)."]}